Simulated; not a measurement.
{"formula": "Fe3Ni4Rh", "space_group": "Pmma", "property": "magnetocrystalline anisotropy and orbital moments", "method": {"name": "r²SCAN with spin–orbit coupling, in the projected form, by second variation, summed by tetrahedra, without the spins' canting", "program": "dft", "known_error": "On 20 ferromagnetic metals in our tests, given their measured structures and orders, it had the measured easy direction for 16 and the anisotropy constant within a factor of two for 10, but another order can reverse its sign. r²SCAN has no unique form for spins that can tilt. On 60 random magnets with small cells, in the DFT code but with smearing, older PAW data and coarser k-meshes, the spin–orbit part in its multicollinear form, which we trust less, differed from the projected form's by a median of 21%, and had the other sign for 6."}, "notes": ["The anisotropy field is 2K/M, the magnetic hardness is √(K/μ₀M²), and the bound on the energy product is for a coercivity as large as that field.", "The anisotropy is for 0 K, and includes the dipolar energy. We haven't tested the orbital moments against measurements.", "An element's sites are numbered as they come in the structure.", "The remaining notes are on the crystal's structure and ground state.", "r²SCAN puts the magnetic metals Cr, Fe and Co too low in energy beside many of their compounds, so one that has been made can seem unstable, most of all where that element is among its competing phases.", "r²SCAN can give a metal moments that are too large, or that the real one lacks, and can choose the wrong order."], "caution": "The crystal's structure or ground state is in some doubt; see the notes after the results.", "values": {"anisotropy_constant_MJ_per_m3": 0.38, "anisotropy_energy_meV_per_magnetic_atom": 0.031, "easy_axis": "c", "hard_axis": "b", "direction_is_clear_of_the_k_point_error": true, "anisotropy_field_T": 0.6, "magnetic_hardness_parameter": 0.44, "bound_on_the_energy_product_kJ_per_m3": 473, "spin_magnetisation_T": 1.59, "orbital_moments_μB": {"spins along c": {"Fe1": 0.054, "Fe2": 0.055, "Fe3": 0.055, "Ni1": 0.051, "Ni2": 0.041, "Rh": 0.052}, "spins along a": {"Fe1": 0.052, "Fe2": 0.057, "Fe3": 0.056, "Ni1": 0.044, "Ni2": 0.048, "Rh": 0.054}}}, "structure": {"cell": {"a": 8.304, "b": 5.057, "c": 4.396}, "sites": [["Fe", "2a", 0, 0, 0], ["Fe", "2e", 0.25, 0, 0.3405], ["Fe", "2f", 0.25, 0.5, 0.335], ["Ni", "4h", 0, 0.2473, 0.5], ["Ni", "4k", 0.25, 0.249, 0.8285], ["Rh", "2b", 0, 0.5, 0]], "relaxed_in": "r²SCAN", "starting_structure": "a calculated one from the Alexandria database"}, "ground_state": {"method": "r²SCAN", "program": "dft", "energy_above_hull_meV_per_atom": 62, "magnetic_order": "ferromagnetic"}, "notes_on_the_results": {"notes": ["Spin–orbit coupling is added to the collinear state by second variation. In r²SCAN the spin moments within atomic spheres are Fe1 3.06, Fe2 3.07, Fe3 3.09, Ni1 0.80, Ni2 0.82, Rh 0.80 μB. The magnetic atoms are taken to be those of Fe1, Fe2, Fe3, Ni1 and Ni2.", "The easiest direction is c. Spins along a cost 0.0314 meV per magnetic atom more, and along b, the hardest, 0.0422. The barrier between the first two is K = 0.382 MJ/m³, to within about 0.035 from the k-points and how they are summed.", "In meV per magnetic atom, the energy along a less that along c is made of +0.0290 from spin–orbit coupling in second variation with smearing, +0.0058 from removing the smearing and −0.0033 from the dipolar fields between the atoms (without a sample's shape). Half the change in each element's spin–orbit energy is Fe +0.0081, Ni −0.0244, Rh +0.0438. That splits what two elements cause together equally between them, and would add up to the first part if second order were exact.", "Orbital moments are means over a site's atoms, projected on orthogonalised (Löwdin) atomic orbitals, in second variation, and positive where parallel to the atom's spin.", "The dipolar part is summed over the spin density of the run without spin–orbit coupling. It leaves out each atom's field on itself, taking an atom to be all the points that lie nearest to it.", "In its projected form, r²SCAN sees the spin density only along the direction that is being tested, so a tilt of the spins away from that direction has no exchange field. Symmetry lets the spins cant when they lie along some of these directions. The projected form leaves out the energy of that canting, which can exceed the whole anisotropy, and reverse its sign.", "The finest k-mesh has 1,728 points. The directions' energies are summed on it by tetrahedra, which have no smearing but converge more slowly with the k-mesh. The density, the spin and orbital moments and the elements' shares have a Gaussian smearing of 0.1 eV. The PAW data and the cutoff, of 561 eV, are the defaults of the DFT code.", "The remaining notes are on the crystal's structure and ground state.", "The ground state leaves out spin–orbit coupling, which is strong on Rh, and can change or remove the moments, and with them the order and any gap."]}, "run_times": {"this_property": ["r²SCAN single point (16 atoms, 216 k-points, spin-polarised): 56 s on 8 vCPUs (Intel Xeon).", "NumPy and SciPy, dipolar sum over the spin density: 10 s on 8 vCPUs (Intel Xeon).", "r²SCAN single point with force-theorem magnetic anisotropy, continued from the converged state (16 atoms, 216 k-points, 1,728-point k-mesh for the non-self-consistent bands, spin-polarised): 12 min on 8 vCPUs (Intel Xeon).", "Together these used 1.7 vCPU-hours."]}}